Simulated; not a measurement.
{"formula": "Na6Au2Ga", "space_group": "R-3m", "property": "optical response and colour of a metal", "method": {"name": "r²SCAN", "program": "dft", "known_error": "In our tests on 21 metals, its reflectance near 633 nm missed the measured one by 4 percentage points in the median, but by 19 to 28 in copper, TiN and AuAl₂, and in an earlier test by 38 in VN."}, "notes": ["The spectrum is that of independent particles, without local fields or spin–orbit coupling. The free electrons' damping isn't calculated, but taken as 0.1 eV. The transitions between bands are smeared by 0.1 eV, and their lifetimes, which would smooth peaks and dips, are left out.", "A reflectance is a flat surface's at normal incidence, and the colour is that of its mirror reflection in daylight. They and ε are means over polarisations. The film is free-standing and has that mean ε, and the sunlight is AM1.5G. The sphere is far smaller than the wavelength, and a value for a range is a mean over photon energy. The dip is the lowest clear local minimum from 390 to 750 nm, and its place is only rough.", "r²SCAN puts the filled d bands of Au too high, so any transitions from them begin too low, in a true metal by some tenths of an eV.", "The lowest plasmon is taken as the first energy at which ε₁ rises through zero with an ε₂ under 2, or under 5 if that zero is sharp. The strongest peak of energy loss can lie far higher."], "structure": {"cell": {"a": 5.194, "c": 29.008}, "sites": [["Na", "6c", 0, 0, 0.19], ["Na", "6c", 0, 0, 0.2999], ["Na", "6c", 0, 0, 0.4208], ["Au", "6c", 0, 0, 0.0858], ["Ga", "3a", 0, 0, 0]], "relaxed_in": "r²SCAN", "starting_structure": "a calculated one from the Alexandria database"}, "values": {"unscreened_plasma_energy_of_free_electrons_eV": 4.01, "least_unscreened_plasma_energy_over_polarisations_eV": 3.68, "polarisation_of_plasmon_and_onset": "along c", "lowest_plasmon_eV": 7.95, "interband_onset_eV": null, "reflectance_percent": {"450 nm": 54, "550 nm": 36, "633 nm": 53, "650 nm": 57}, "permittivity_at_633_nm": {"ε1": -5.6, "ε2": 6.8}, "dip_in_reflectance": {"wavelength_nm": 550, "reflectance_percent": 35}, "interband_ε2": {"0.5 eV": 55, "0.75 eV": 39, "1 eV": 22, "1.25 eV": 17, "1.5 eV": 10, "2 eV": 6.4, "3 eV": 5.2, "5 eV": 2.1}, "plasmonic_quality_−ε1/ε2_at_633_nm": 0.83, "colour_CIELAB": {"L*": 71, "a*": 12, "b*": -12, "C*": 17}, "sunlight_absorbed_by_an_opaque_piece_percent": 38, "daylight_through_a_10_nm_film_percent": 52, "width_of_hyperbolic_range_eV": 0.0, "absorption_of_a_small_sphere_in_water_um2_per_um3": {"400 to 700 nm": 30, "700 to 1350 nm": 9.9}, "mean_interband_ε2_from_800_to_2500_nm": 28}, "ground_state": {"method": "r²SCAN", "program": "dft", "energy_above_hull_meV_per_atom": 22, "magnetic_order": "none"}, "notes_on_the_results": {"notes": ["The free electrons' plasma energy is 4.01 eV (3.7 across c and 4.6 along c). The plasmon is given for light polarised along c, where the crystal conducts best. With the transitions between bands, the lowest plasmon lies at 7.95 eV, where that polarisation's ε₁ rises through zero and ε₂, with the free electrons' part, is 0.50. By axis, the lowest plasmons are: 2.13 eV across c and 7.95 eV along c.", "Up to 8 eV, the mean ε₂ of the transitions between bands has local peaks of 59 at 0.6 eV, 10 at 2.5 eV and 1.2 at 7.5 eV. For light polarised along c, the ε₂ of the transitions between bands is already over 1 at 0.3 eV, the lowest energy that is looked at, so no onset is given. But it falls under 1 higher up. Counting only energies below 5 eV, it stays there longest from 4.05 eV, and that stretch ends at 4.29 eV. A clear window, in which it stays under 1 just above the plasmon, is looked for only where the plasmon lies under 5 eV.", "At 633 nm, by axis, ε is −2.2 + 3.6i across c and −13 + 13i along c. Depending on the polarisation, it reflects 45% across c and 70% along c, a contrast of 26 points by the unrounded values.", "Between 0.5 and 5 eV, a small sphere of it in water absorbs with its most prominent peak at 4.12 eV, where its cross-section for each volume is 217 μm² per μm³ and ε is −3.4 + 0.86i for the polarisation that absorbs most. The sphere's plasmon needs ε₁ near −3.5 and a small ε₂.", "From 6.81 eV to 7.56 eV, ε₁ is negative for one polarisation and positive for another, and that is the widest of several such stretches. But to count as hyperbolic it has to be larger in size than ε₂ in both, and no such range is 0.05 eV wide. Within that stretch it comes nearest at 7.12 eV, where ε is 0.28 + 1.3i across c and −0.22 + 0.56i along c."]}, "run_times": {"this_property": ["r²SCAN single point with independent-particle optics (9 atoms, 338 k-points, 169-point k-mesh for the optics, 117 bands, k·p interpolation between the k-points): 68 s on 4 vCPUs (Intel Xeon)."]}}